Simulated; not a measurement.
{"formula": "Zr3Ga", "space_group": "I4/mmm", "property": "orbital make-up of the electronic states", "method": {"name": "r²SCAN, with Löwdin's projections of the states", "program": "our DFT code", "known_error": "In our tests on 61 crystals, our DFT code and VASP agreed within 0.05 eV on a centre and 1 point on a share nine times in ten, but another choice of orbitals often changes a share by 10 to 60% of itself, and typically moves a centre by 0.1 eV, or by 0.3 for an early metal's d and 0.7 for a metal's p."}, "notes": ["Our DFT code projects the states on free atoms' orbitals, made orthogonal by Löwdin's method, and our own script averages over energy, so counts and shares are approximate.", "A shell's centre is the mean energy of the middle 80% of its filled states, over all its element's atoms, and its marks are the means around their 10% and 90% points. Its count includes its share of the bonds, so a formally empty shell has one too.", "Energies are from the Fermi level, and states are counted down to −17 eV. A shell may have gaps between its marks, so its centre is a mean and needn't be a level. Weight in a distant band can pull a mark far out, and the centre too.", "Densities of states are of both spins, and are converged to about 5%, except beside narrow peaks and in dips. Those at the Fermi level are averaged over about 0.1 eV, so beside a steep edge they take in its tail.", "The rest of the states lies in shells that aren't named, such as most elements' outer s, or in no orbital, as between the atoms. Most metals' empty p shells aren't projected on, so their neighbours' counts and shares take in part of that weight."], "caution": "The crystal's structure or ground state is in some doubt; see the notes after the results.", "structure": {"cell": {"a": 4.242, "c": 9.242}, "sites": [["Zr", "2a", 0, 0, 0], ["Zr", "4d", 0, 0.5, 0.25], ["Ga", "2b", 0, 0, 0.5]], "relaxed_in": "r²SCAN", "starting_structure": "a calculated one from the Alexandria database"}, "values": {"filled_shells": {"Zr 4d": {"electrons_per_atom": 3.1, "centre_eV": -1.55, "lower_mark_eV": -3.7, "upper_mark_eV": -0.4}, "Ga 4s": {"electrons_per_atom": 1.2, "centre_eV": -6.79, "lower_mark_eV": -7.5, "upper_mark_eV": -5.0}, "Ga 4p": {"electrons_per_atom": 2.5, "centre_eV": -2.39, "lower_mark_eV": -3.8, "upper_mark_eV": -0.9}}, "states_at_the_fermi_level_per_eV_per_atom": 0.83, "mean_states_per_eV_per_atom_in_ranges_from_the_fermi_level": {"−1.5 to 0 eV": 0.91, "−0.3 to 0 eV": 0.7, "0 to 0.3 eV": 0.83, "0 to 1.5 eV": 0.9}, "shares_at_the_fermi_level_percent": {"Zr 4d": 77, "Ga 4p": 11, "Ga 4s": 1, "the rest": 11}, "states_at_the_fermi_level_per_eV_per_atom_of_its_element": {"Zr 4d": 0.85, "Ga 4s": 0.045, "Ga 4p": 0.38}}, "ground_state": {"method": "r²SCAN", "program": "our DFT code", "energy_above_hull_meV_per_atom": 80, "magnetic_order": "none"}, "notes_on_the_results": {"notes": ["Within 1.5 eV of the Fermi level the density of states, per eV and atom and averaged over about 0.1 eV, is highest (1.56) at +0.80 eV. It stays above half of that from −0.08 to +1.03 eV. Within 1.5 eV of the Fermi level it is lowest (0.37) at +1.30 eV.", "The remaining notes are on the crystal's structure and ground state.", "Another structure of this formula, one from the Materials Project in space group Pm-3m, lies 34 meV per atom below the crystal."]}, "run_times": {"this_property": ["Our DFT code, r²SCAN single point with density of states (4 atoms, 9×9×9 k-mesh, 17×17×17 k-mesh for the density of states): 31 s on 4 vCPUs (Intel Xeon)."]}}